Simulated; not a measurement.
{"formula": "Li2TaNbSe4", "space_group": "P-6m2", "property": "band gap", "method": {"name": "HSE06, without phonons or spin–orbit coupling, but for the values that name the coupling", "program": "dft", "known_error": "In our tests on 27 semiconductors to which it gave under 1 eV, HSE06 missed the measured gap by 0.2 eV on average."}, "notes": ["HSE06's band edges were sought on its k-mesh, at points where the ground state's bands lie at or near their edges, and where its own levels pointed to a narrower gap. So a place that symmetry doesn't fix is usually taken from those bands, and is only rough.", "The change that spin–orbit coupling makes to the gap is from HSE06 made self-consistent with it.", "Coordinates of k are in the reciprocal axes of the conventional cell."], "values": {"band_gap_eV": 0.98, "gap_type": "indirect", "valence_top_at": "Γ", "conduction_bottom_at": "near k = (0.18, 0.18, 0)", "least_direct_gap_eV": 1.47, "least_direct_gap_at": "H", "band_gap_with_spin_orbit_eV": 0.94, "least_direct_gap_with_spin_orbit_eV": 1.25}, "structure": {"cell": {"a": 3.512, "c": 13.57}, "sites": [["Li", "2g", 0, 0, 0.2497], ["Ta", "1a", 0, 0, 0], ["Nb", "1b", 0, 0, 0.5], ["Se", "2h", "1/3", "2/3", 0.1219], ["Se", "2i", "2/3", "1/3", 0.3775]], "relaxed_in": "r²SCAN", "starting_structure": "a calculated one from the Open Quantum Materials Database"}, "ground_state": {"method": "r²SCAN", "program": "dft", "energy_above_hull_meV_per_atom": 0, "band_gap_eV": 0.73, "band_gap_with_spin_orbit_eV": 0.7, "magnetic_order": "none"}, "run_times": {"this_property": ["HSE06 single point with band energies, 2 runs (8 atoms): 14 s (50 k-points, bands at 2 k-points) and 20 s (128 k-points, bands at 3 k-points) on 16 vCPUs (AMD EPYC).", "HSE06 single point (8 atoms, 128 k-points): 12 s on 16 vCPUs (AMD EPYC).", "HSE06+SOC single point with band energies (8 atoms, 50 k-points, bands at 2 k-points): 65 s on 16 vCPUs (AMD EPYC).", "Together these used 30 vCPU-minutes."]}}